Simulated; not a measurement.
{"formula": "Am2Hf2O7", "space_group": "Fd-3m", "property": "orbital make-up of the electronic states", "method": {"name": "r²SCAN, with Löwdin's projections of the states", "program": "our DFT code", "known_error": "In our tests on 61 crystals, our DFT code and VASP agreed within 0.05 eV on a centre and 1 point on a share nine times in ten, but another choice of orbitals often changes a share by 10 to 60% of itself, and typically moves a centre by 0.1 eV, or by 0.3 for an early metal's d and 0.7 for a metal's p."}, "notes": ["Our DFT code projects the states on free atoms' orbitals, made orthogonal by Löwdin's method, and our own script averages over energy, so counts and shares are approximate.", "A shell's centre is the mean energy of the middle 80% of its filled states, over all its element's atoms, and its marks are the means around their 10% and 90% points. Its count includes its share of the bonds, so a formally empty shell has one too.", "What a shell has below the lowest energy that is counted, as in the 2s bands of N, O and F, is left out, so its count can be short.", "Energies are from the valence-band top, and states are counted down to −12 eV. A shell may have gaps between its marks, so its centre is a mean and needn't be a level. Weight in a distant band can pull a mark far out, and the centre too.", "In reality the 5f states of Am are much changed by spin–orbit coupling and by correlation, which are left out, so their figures are only a rough guide.", "The shares of the highest filled and the lowest empty state are means over any states that are degenerate with them. Those within 0.3 eV can differ, since a flatter band nearby can outweigh that state.", "The rest of the states lies in shells that aren't named, such as most elements' outer s, or in no orbital, as between the atoms. Most metals' empty p shells aren't projected on, so their neighbours' counts and shares take in part of that weight.", "The d shell of Am is wide enough to take in part of the neighbours' states, so its weight in the filled states can be too high.", "These states are calculated without spin–orbit coupling, which would split Hf 5d.", "The remaining notes are on the crystal's structure and ground state.", "Nearly all the compounds of Am from which the hull is built are copies of like elements' compounds, so a missing competing phase is likelier than usual.", "A partly filled 5f shell has several states in r²SCAN, and a calculation can end in one that is up to 0.1 eV per atom above the lowest, with another gap and another ranking of the magnetic orders. In our tests against measurement, r²SCAN bound trivalent americium too weakly, by about 0.8 eV for each Am atom, and tetravalent by 0.4. So it can make americium divalent where it really isn't.", "The ground state's moments on americium are the spins alone, without the orbital moments that spin–orbit coupling brings. In trivalent americium, the usual kind, the orbital moment cancels the spin, so americium may really have no moment.", "r²SCAN puts the filled 5f levels of americium too high and the empty ones too low, so the real gap may be much wider than r²SCAN's, as it was by 1.5 to 2 eV in our tests of three dioxides.", "The ground state's two gaps alone don't show whether spin–orbit coupling has inverted the bands.", "With spin–orbit coupling a gap in r²SCAN is usually too narrow, unless the bands are inverted, so it needn't be nearer the real one than the gap without.", "r²SCAN can choose the wrong magnetic order, or give one to a crystal that really has none."], "values": {"filled_shells": {"Am 6d": {"electrons_per_atom": 1.1, "centre_eV": -4.78, "lower_mark_eV": -5.9, "upper_mark_eV": -3.0}, "Am 5f": {"electrons_per_atom": 6.3, "centre_eV": -0.92, "lower_mark_eV": -2.5, "upper_mark_eV": -0.3}, "Hf 5d": {"electrons_per_atom": 1.7, "centre_eV": -5.09, "lower_mark_eV": -6.1, "upper_mark_eV": -3.4}, "O 2p": {"electrons_per_atom": 4.9, "centre_eV": -4.13, "lower_mark_eV": -5.8, "upper_mark_eV": -2.7}}, "shares_within_0.3_eV_of_the_valence_band_top_percent": {"Am 5f": 82, "O 2p": 14, "Am 6d": 2, "the rest": 2}, "shares_within_0.3_eV_of_the_conduction_band_bottom_percent": {"Am 5f": 83, "O 2p": 12, "Am 6d": 1, "the rest": 3}, "shares_of_the_highest_filled_state_percent": {"Am 5f": 81, "O 2p": 17, "the rest": 2}, "shares_of_the_lowest_empty_state_percent": {"Am 5f": 91, "O 2p": 4, "the rest": 5}, "other_spins_edge_below_the_valence_band_top_eV": 2.18, "other_spins_edge_above_the_conduction_band_bottom_eV": 1.63, "top_and_bottom_have_opposite_spins": false}, "structure": {"origin_choice": 2, "cell": {"a": 10.623}, "sites": [["Am", "16c", 0, 0, 0], ["Hf", "16d", 0.5, 0.5, 0.5], ["O", "8a", 0.125, 0.125, 0.125], ["O", "48f", 0.4163, 0.125, 0.125]], "relaxed_in": "r²SCAN", "starting_structure": "a guess, made by putting other elements into another crystal's structure, with its cell estimated from like compounds, by learned potentials and a fit to DFT's volumes"}, "ground_state": {"method": "r²SCAN", "program": "our DFT code", "energy_above_hull_meV_per_atom": 0, "magnetic_order": "ferromagnetic"}, "run_times": {"this_property": ["Our DFT code, r²SCAN single point with density of states (22 atoms, 5×5×5 k-mesh, 9×9×9 k-mesh for the density of states, spin-polarised): 50 s on 16 vCPUs (Intel Xeon)."]}}